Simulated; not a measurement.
{"formula": "LaCo2P2", "space_group": "I4/mmm", "property": "surface energy and work function", "of": {"face": "(1 0 1)", "termination": "P, with Co at 0.36 Å beneath it as cut"}, "method": {"name": "r²SCAN on a slab", "program": "dft", "known_error": "In our r²SCAN tests on four faces of Fe and Ni, work functions were 0.25 to 1.0 eV too low, and Fe's mean surface energy matched measurement; other magnets' are untested."}, "notes": ["Those differ slightly, which adds to the error of any difference between the runs, and can by itself fail a check.", "The surface stress is rough: in our test on one face of a metal, it went from 0.8 to 1.9 N/m with the mesh and the thickness.", "The moments are sizes, for each element's outermost atoms, however deep those lie. Each is within a sphere whose radius is about 0.4 of its atom's shortest bond, so a change in that bond at the face changes the value by that alone.", "The slab is bare and stoichiometric. A learned potential (PET-OMat) chose its cut and starting positions, from which r²SCAN relaxed it. A reconstruction may have been missed, and no other thickness was tried.", "The remaining notes are on the crystal's structure and ground state.", "r²SCAN can give a metal moments that are too large, or that the real one lacks, and can choose the wrong order."], "caution": "Some of these results are doubtful; see the notes after them.", "values": {"surface_energy_J_per_m2": 1.46, "work_function_eV": 4.52, "tensile_surface_stress_averaged_over_directions_N_per_m": 1.0, "outer_atoms_move_out_from_slab_middle_A": {"P": 0.01}, "moment_within_spheres_of_topmost_atoms_μB": {"Co": 1.08}, "their_moment_within_spheres_in_the_crystal_μB": {"Co": 0.7}}, "structure": {"cell": {"a": 3.806, "c": 11.009}, "sites": [["La", "2a", 0, 0, 0], ["Co", "4d", 0, 0.5, 0.25], ["P", "4e", 0, 0, 0.3503]], "relaxed_in": "r²SCAN", "starting_structure": "a calculated one from the Materials Project", "slab": {"atoms": 30, "thickness_A": 10.8, "surface_cell": {"a": 3.81, "b": 11.65, "gamma": 90.0}}}, "ground_state": {"method": "r²SCAN", "program": "dft", "energy_above_hull_meV_per_atom": 0, "magnetic_order": "antiferromagnetic", "kind_of_order_is_decided_in_this_method": false}, "notes_on_the_results": {"notes": ["The slab was started in the crystal's magnetic order, and no other was tried, but the spins of some Co atoms near a face turned over.", "The cut breaks 18.0 La–P (3.16 Å), 9.0 Co–Co (2.69 Å), 9.0 Co–P (2.20 Å), 9.0 La–Co (3.35 Å) and 4.5 La–La (3.81 Å) bonds per nm², for the two new faces together.", "The remaining notes are on the crystal's structure and ground state.", "Learned potentials relaxed some other structures of this formula and put them higher, and DFT didn't calculate them, so one may still be lower.", "The magnetic order is undecided, since the lowest states are too close to rank with confidence."]}, "run_times": {"this_property": ["The learned potential PET-OMat, first guess at the structure, which DFT may not use (10 atoms): 8 s on 4 vCPUs (Intel Xeon).", "The learned potential PET-OMat, screening and relaxations of candidate slabs, 3 runs (at most 96 atoms): from 44 s (1 face) to 2.9 min (12 faces) on 16 vCPUs, summing to 4.4 min.", "r²SCAN relaxation in a fixed cell, 2 runs (spin-polarised, cell with vacuum): 12 min (30 atoms, 40 k-points, 9 steps) and 18 min (40 atoms, 30 k-points, 8 steps) on 16 vCPUs (AMD EPYC).", "r²SCAN single point, 8 runs (spin-polarised): from 17 s (10 atoms, 1,350 k-points) to 67 s (40 atoms, 60 k-points, cell with vacuum) on 16 vCPUs (AMD EPYC), summing to 6.0 min.", "r²SCAN relaxation in a fixed cell, 2 runs (spin-polarised, cell with vacuum): 32 s (10 atoms, 100 k-points, 4 steps) and 62 s (20 atoms, 50 k-points, 5 steps) on 16 vCPUs (AMD EPYC).", "Together these used 11 vCPU-hours.", "These runs were for 4 cuts of its faces together."]}}